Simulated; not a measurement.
{"formula": "C11H10CrO3", "space_group": "P2_1/m", "property": "band gap under pressure", "method": {"name": "r²SCAN+rVV10, from cells of slightly less and more volume with the shape and atoms relaxed, at 0 K", "program": "dft", "known_error": "In our tests of r²SCAN on nine mostly stiff crystals without moments, the gap's dE/d ln V was on average 1.0 eV from the measured one and its dE/dP 7 meV per GPa, though a soft crystal's error per GPa can be many times that."}, "notes": ["Its molecules, chains or layers are only weakly bound to one another, so the modulus, and any slope per GPa, is rough.", "The remaining notes are on the crystal's structure and ground state.", "In a crystal of molecules, the gap in r²SCAN+rVV10 was typically 35 to 45% narrower than by G₀W₀ in our tests."], "caution": "Some of these results are doubtful; see the notes after them.", "values": {"gap_slope_with_pressure_meV_per_GPa": -81.1, "gap_slope_with_log_volume_eV": 0.87, "least_direct_gap_slope_with_log_volume_eV": 0.87, "hydrostatic_bulk_modulus_GPa": 10.7}, "structure": {"cell": {"a": 5.987, "b": 12.595, "c": 6.636, "beta": 98.72}, "sites": [["Cr", "2e", 0.0681, 0.25, 0.0038], ["H", "2e", 0.3884, 0.25, 0.4048], ["H", "2e", 0.5884, 0.25, 0.0751], ["H", "4f", 0.1621, 0.5122, 0.2258], ["H", "4f", 0.2147, 0.5789, 0.8447], ["H", "4f", 0.2004, 0.0217, 0.4873], ["H", "4f", 0.4055, 0.0588, 0.3369], ["C", "2e", 0.2122, 0.25, 0.3366], ["C", "2e", 0.7613, 0.25, 0.1512], ["C", "2e", 0.8719, 0.25, 0.7654], ["C", "4f", 0.1015, 0.1519, 0.289], ["C", "4f", 0.1274, 0.6528, 0.8028], ["C", "4f", 0.2244, 0.0494, 0.336], ["C", "4f", 0.2425, 0.1518, 0.9032], ["O", "2e", 0.7415, 0.25, 0.6174], ["O", "4f", 0.3624, 0.0912, 0.8412]], "relaxed_in": "r²SCAN+rVV10", "starting_structure": "a measured one from the Crystallography Open Database"}, "ground_state": {"method": "r²SCAN+rVV10", "program": "dft", "energy_above_hull_meV_per_atom": 266, "band_gap_eV": 3.24, "magnetic_order": "none"}, "notes_on_the_results": {"notes": ["With 2% less and more volume (steps of 0.02 in ln V), and the shape and atoms relaxed, the pressure changes by +0.23 and −0.19 GPa, which is a bulk modulus of 10.7 GPa. Each 1% of volume changes a by 0.30%, b by 0.33% and c by 0.42%, and the angles too.", "The r²SCAN+rVV10 gap changes by −17 meV when squeezed and by +18 meV when stretched, so dE/d ln V is 0.87 eV and dE/dP is −81.1 meV per GPa.", "The gap stays direct, so the least direct gap has nearly the same slope.", "A slope of under 1 eV in the volume is within the method's error, so even its sign is unsure.", "The remaining notes are on the crystal's structure and ground state.", "Its volume ends 5% smaller than in the measured structure from which it began. The calculation leaves out thermal and zero-point expansion."]}, "run_times": {"this_property": ["r²SCAN+rVV10 relaxation in a fixed cell, 9 runs (50 atoms, 80 k-points): from 20 s (1 step) to 90 s (6 steps) on 16 vCPUs (Intel Xeon), summing to 7.2 min.", "r²SCAN+rVV10 single point with band energies, 3 runs (50 atoms): from 9 s (20 k-points, bands at 31 k-points) to 18 s (18 k-points, bands at 29 k-points) on 16 vCPUs (Intel Xeon), summing to 40 s.", "Together these used 2.1 vCPU-hours."]}}